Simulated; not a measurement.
{"formula": "Rb2MnGeTe4", "space_group": "I-42m", "property": "refractive index and optical absorption", "method": {"name": "r²SCAN+rVV10 by independent particles, moved to HSE06's gap, without excitons, local fields, phonons or spin–orbit coupling", "program": "dft", "known_error": "We have no test on magnets, and in our tests on 54 other crystals with direct gaps over 1.2 eV, it missed the refractive index measured below the gap by 3% on average."}, "notes": ["In a magnet one shift for all transitions is crude, and those within an ion's own shell, which colour many such crystals, are missing. If p, d or f levels of Te form a band edge, spin–orbit coupling mixes them, which can brighten a weak or forbidden transition, though not one that parity forbids, and can shrink the spread between polarisations.", "The onsets share the error of HSE06's gap. In our tests on eight chalcogenides of divalent manganese, HSE06 missed the measured gap by 0.3 eV on average, and was about 1 eV too narrow in the one oxide.", "The remaining notes are on the crystal's structure and ground state.", "Without a U, the gap in r²SCAN+rVV10 of a compound with moments on an open d shell can be several times too narrow.", "With spin–orbit coupling a gap in r²SCAN+rVV10 is usually too narrow, so it needn't be nearer the real one than the gap without.", "r²SCAN+rVV10 can choose the wrong magnetic order, or give one to a crystal that really has none."], "caution": "Some of these results are doubtful; see the notes after them.", "values": {"refractive_index_at_long_wavelengths": 2.56, "electronic_permittivity": 6.57, "refractive_index_at_589_nm": 3.1, "refractive_index_at_589_nm_by_polarisation": {"across c": 2.88, "along c": 3.51}, "birefringence_at_long_wavelengths": 0.305, "birefringence_at_589_nm": 0.644, "abbe_number": null, "onset_of_direct_absorption_at_1_per_μm_eV": 1.8, "onset_above_band_gap_eV": 0.46, "onset_of_direct_absorption_at_10_per_μm_eV": 2.2, "direct_absorption_at_589_nm_per_μm": 4.6, "efficiency_of_an_ideal_solar_cell_0.5_μm_thick_by_direct_absorption_percent": 19.7}, "structure": {"cell": {"a": 8.757, "c": 7.114}, "sites": [["Rb", "4c", 0, 0.5, 0], ["Mn", "2a", 0, 0, 0], ["Ge", "2b", 0, 0, 0.5], ["Te", "8i", 0.1632, 0.1632, 0.2667]], "relaxed_in": "r²SCAN+rVV10", "starting_structure": "a calculated one from the Alexandria database"}, "ground_state": {"method": "r²SCAN+rVV10", "program": "dft", "energy_above_hull_meV_per_atom": 0, "magnetic_order": "antiferromagnetic"}, "notes_on_the_results": {"notes": ["Every transition is moved up by 0.62 eV, which makes the least direct gap 1.59 eV, as in HSE06. The band gap in HSE06 is 1.35 eV, and without phonons nothing is absorbed between the two.", "The transition across r²SCAN+rVV10's least direct gap is weak: its Kane energy 2|p|²/m is 0.06 eV, as a mean over polarisations (0.09 across c and 0.00 along c). The first transition at that point whose mean Kane energy is 1 eV or more lies 2.21 eV higher.", "Some polarisation reaches 1 per μm at 1.76 eV, and at 1.86 eV all of them do, a spread of 0.10 eV. By axis, it is first reached at 1.77 eV across c and 1.85 eV along c.", "Up to 9 eV, the mean ε₂, smoothed by 0.1 eV, has peaks of 3.3 at 2.4 eV, 4.7 at 3.1 eV, 9.0 at 5.5 eV and 8.0 at 6.7 eV.", "Light of 589 nm lies above the direct gap, so the index there is the real part of a complex one, which we haven't tested and which can change fast with the wavelength. The mean index doesn't rise from 656 nm to 486, where it is 2.96 and 2.73, so it has no Abbe number.", "Sunlight (AM1.5G) offers 34.8 mA/cm² above the band gap of 1.35 eV, of which a film 500 nm thick on a mirror, with no reflection at its front, absorbs 20.7 by direct transitions. With only the radiative loss of a perfect absorber with that gap, a film's efficiency would be 19.7%.", "The order of its spins splits polarisations that the given structure makes alike, so the spread of the onsets is unsure, and the birefringence may owe something to that order.", "Spin–orbit coupling, which is left out, narrows the band gap by an estimated 0.16 eV, and may move the onsets by as much. The absorption at 589 nm could then be much stronger."]}, "run_times": {"this_property": ["HSE06 single point with band energies (16 atoms, 16 k-points, bands at 3 k-points, spin-polarised): 2.3 min on 16 vCPUs (Intel Xeon).", "r²SCAN+rVV10 single point with independent-particle optics (16 atoms, 108 k-points, 215 bands, k·p interpolation between the k-points, spin-polarised): 3.1 min on 16 vCPUs (Intel Xeon).", "r²SCAN+rVV10 single point with independent-particle optics (16 atoms, 108 k-points, 1 k-point for the optics, 37 empty bands, spin-polarised): 2.2 min on 16 vCPUs (Intel Xeon).", "Together these used 2.0 vCPU-hours."]}}